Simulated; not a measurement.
{"formula": "PdS2", "space_group": "Pnnm", "property": "Bader charges", "method": {"name": "r²SCAN, with Bader's analysis of the density", "program": "our DFT code", "known_error": "In our tests on over 100 crystals, our DFT code's and VASP's mean charges of an element differed by 0.01 e in the median, and by about 0.3 e at most, in perchlorates, where our DFT code's match a calculation with all the electrons."}, "notes": ["A Bader charge is not an oxidation state: in a salt it's usually smaller, and in an alloy it also counts how the atoms share the space.", "Our own script averages the atoms' charges, and gives any maximum of the density on a bond between two like atoms of a non-metal or metalloid to those atoms.", "Electrons between the atoms, as in an electride, count as an atom's unless the density has a maximum there."], "caution": "The crystal's structure or ground state is in some doubt; see the notes after the results.", "structure": {"cell": {"a": 4.827, "b": 5.752, "c": 3.841}, "sites": [["Pd", "2a", 0, 0, 0], ["S", "4g", 0.1715, 0.3977, 0]], "relaxed_in": "r²SCAN", "starting_structure": "a calculated one from the Open Quantum Materials Database"}, "values": {"mean_charges_e": {"Pd": 0.4, "S": -0.2}, "mean_basin_volumes_Å3": {"Pd": 16.1, "S": 18.6}}, "ground_state": {"method": "r²SCAN", "program": "our DFT code", "energy_above_hull_meV_per_atom": 87, "magnetic_order": "none"}, "notes_on_the_results": {"notes": ["The remaining notes are on the crystal's structure and ground state.", "The crystal lies 87 meV per atom above another structure of this formula, a measured one (COD 2310589) in space group Pbca."]}, "run_times": {"this_property": ["Our DFT code, r²SCAN single point with Bader charges (6 atoms, 756 k-points): 17 s on 4 vCPUs (Intel Xeon)."]}}